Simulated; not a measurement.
{"fragment": "SiHI2", "formula": "SiHI2", "covered_by": "CH3CH(CH3)O*, 6 in the cell, or 4.4 a nm²", "face": "C54-TiSi₂(111)", "about": "Part of a network of reactions for the thermal atomic layer deposition of TiSi2 on itself. The slab was cut from the crystal at rev-vdW-DF2's lattice (a = 4.805, b = 8.267, c = 8.541 Å), and is 6.9 Å thick, with its lowest 42% of atoms held and Si outermost. In rev-vdW-DF2 it had the lowest surface energy of 26 endings of 9 low-index faces that aren't polar, each in its smallest cell, at chemical potentials midway between those of the film's equilibria with its two neighbouring solids. In rev-vdW-DF2's tests of this slab with Cl, CO and an adatom, a finer k-mesh than the energies' moved an energy of adsorption by up to 0.01 eV (1.1%), a wider cell (where the site was the same) by 0.006 eV (0.5%), and more held layers by 0.04 eV (3.5%), where the percentages are of those energies' mean size. The film is taken to be this form of the crystal, though it may grow in another, or be amorphous.", "method": "Plane-wave PAW DFT in our DFT code. rev-vdW-DF2 made the structures and vibrations, from starts that learned potentials proposed, and r²SCAN+rVV10, optB88-vdW and RPBE are single points on those structures. optB88-vdW is close kin to rev-vdW-DF2, so their agreement shows little. RPBE has no dispersion, so it binds large fragments too weakly, to the slab and to each other. A star marks what is adsorbed. Energies are electronic, with no zero-point energy unless they say so. PET-MAD ran with D3 dispersion. The slab is Ti24Si48, with its lowest 30 atoms held, in a cell of 1.36 nm² by 25 Å, with a dipole correction. Its k-mesh is 2×2 shifted for structures and 3×3 for energies, which are extrapolated from a Gaussian smearing of 0.2 eV. Each energy had a search for lower electronic states. rev-vdW-DF2's also tested for a magnet, and the other methods have spin only where it found one. In a bond or a structure the slab's atoms are marked (s) and the layer's (l), and z is from the slab's highest atom under the layer alone. Atoms count as bonded within 1.22 times the sum of their covalent radii plus 0.1 Å, and hollows of different stacking aren't told apart. Wavenumbers are with the slab held still, so by the reduced mass the stretch of a bond to one of its atoms is too low, by up to about half where that atom is much the lighter. The layer is held still too, so the stretch of a heavy atom's bond to one of its light atoms can be several times too low. The layer's copies are spectators, and whatever the equation names is added to them. Every structure has that same count, which stay whole on the slab but are arranged anew, and its energy is taken against the layer alone, as its own search arranged it, which needn't be the lowest way. What is added can squeeze the spectators into the rest of a small cell, which can cost more than on a wide face at this coverage. Only a metal atom that is added, bare or in a complex, may bond to spectators, and not if one of its ligands is their like. Any other bond to one counts as another species, and so as another step. Whether such a layer would form, or last at a process's temperature, isn't tested here.", "the_layer_alone_in_rev-vdW-DF2": {"copies_by_their_bonds": {"O to 1 Si": 3, "O to 1 Si and 1 Ti": 3}, "it_rebuilds_the_face": "It moves atoms of the slab by up to about 1.1 Å."}, "known_errors": ["Against 9 binding energies of H, O and small molecules on Ru, Rh and Ir, derived from measurements, the mean absolute error was 0.33 eV (29% of the mean size) in rev-vdW-DF2, 0.49 (43%) in r²SCAN+rVV10, 0.33 (29%) in optB88-vdW and 0.29 (25%) in RPBE. In rev-vdW-DF2, all of them were too strong. RPBE's error is mostly that of NH₃ and two alkanes, which it binds too weakly or not at all. In rev-vdW-DF2, 7 differences between them of over 0.2 eV (0.61 on average) were 25% off, and 100% had the right sign. So rev-vdW-DF2 missed our pass mark (0.2 eV and 25%, with differences under 50% off and 85% right in sign). Trends between faces are barely tested. No measured case had a halogen, a precursor or a large ligand, or was on Mo or a compound.", "That check is of clean faces. Among spectators only two values were checked, water's binding among O on Ru and CO's barrier to burning among O on Rh (with 0.44 of a layer, against the measured 0.5), and the mean absolute error was 0.18 eV (20% of the mean size) in rev-vdW-DF2, 0.33 (37%) in r²SCAN+rVV10, 0.18 (21%) in optB88-vdW and 0.27 (30%) in RPBE. These are too few for a pass.", "A lower arrangement may exist. A fragment that is no step's reactant has seldom had such a start.", "Of 161 random states and tops on covered faces, a search twice as long from another seed found one lower by over 0.1 eV for 29 (18%), by 1.12 eV at most, and only a higher one for 25. It found one for 1 of the 2 that had none.", "In 14 random cases with no spin in the narrower cells, VASP's r²SCAN+rVV10 gave the saddles' heights over their two ends within 0.008 eV of this program's on average (1.0% of their mean size), and 0.04 eV at worst."], "search": "The learned potential PET-MAD relaxed 124 starts, and then 128 changes to the lowest. Some were set aside, as it broke up (19 starts); one of the slab's atoms left its site (15 starts); it bonded to a spectator (6 starts); a spectator rose out of contact with the slab (4 starts); two spectators came within bonding distance (3 starts). Another learned potential relaxed the lowest again. DFT relaxed 5 of the proposed structures.", "reaction": "2 HI(g) + SiH4(g) → SiHI2* + 2.5 H2(g)", "its_energy_eV": {"covered": {"rev-vdW-DF2": -0.63, "r²SCAN+rVV10": -0.72, "optB88-vdW": -0.77, "RPBE": 1.5, "range": "2.27 eV, 251% of their mean size (0.14 eV without RPBE)", "signs": "differ, but only by RPBE's"}, "clean": {"rev-vdW-DF2": -2.48, "r²SCAN+rVV10": -2.45, "optB88-vdW": -2.49, "RPBE": -1.47}}, "rise_from_the_clean_face_eV": {"rev-vdW-DF2": 1.85, "r²SCAN+rVV10": 1.74, "optB88-vdW": 1.72, "RPBE": 2.97, "range": "1.25 eV, 60% of their mean size (0.13 eV without RPBE)", "signs": "agree"}, "in_rev-vdW-DF2": {"bonded": "Si to 2 Si and 1 Ti", "bonded_on_the_clean_face": "I to 1 Si; Si to 1 Si and 1 Ti", "bonds_to_the_slab_Å": {"Si2–Ti(s)": [2.58], "Si2–Si(s)": [2.62, 2.69]}, "own_bonds_Å": {"I1–Si2": 2.58, "Si2–H3": 1.5, "Si2–I4": 2.6}, "bader_charge_e": -0.53, "bader_charges_e": {"I1": -0.43, "Si2": 1.01, "H3": -0.64, "I4": -0.47}, "work_function_eV": {"the_layer_alone": 3.34, "with_it": 3.96}, "wavenumbers_cm-1": "43 56 65 72 89 114 204 270 315 656 782 2058", "to_the_nearest_spectators_Å": ["I1–H(l) 2.82", "I4–H(l) 2.88", "I1–H(l) 2.88"], "structure_Å": "I1 0.00 0.00 2.12; Si2 -2.14 -0.38 0.73; H3 -2.20 -1.88 0.88; I4 -3.69 0.02 2.78; Ti(s) -2.50 0.66 -1.59; Si(s) -0.57 -0.88 -1.39; Si(s) -4.25 -0.97 -0.71; H(l) -1.35 -2.45 2.49; H(l) -4.73 2.65 2.27; H(l) -1.32 2.19 3.45"}, "notes_on_the_results": {"doubts": ["SiHI2*, with the layer, moves an atom of the slab by about 1.3 Å, so it doesn't simply lie on the face as that was cut."]}, "run_times": ["a search for a fragment's layers with the learned potential PET-MAD (204 atoms): 7,792 s on 16 vCPUs (AMD EPYC).", "anneals by molecular dynamics, and relaxations with a learned potential, and not DFT (138 atoms): 134 s on one shared H100.", "relaxations with a learned potential, and not DFT, 2 runs (138 to 142 atoms): 2 to 3 s each on one shared H100.", "rev-vdW-DF2 relaxation of a slab in our DFT code, 10 runs (138 to 142 atoms): 189 to 893 s each on 16 vCPUs (AMD EPYC, Intel Xeon).", "rev-vdW-DF2 single point on a slab in our DFT code, with a search for lower electronic states, 3 runs (138 to 142 atoms): 53 to 565 s each on 16 vCPUs (AMD EPYC, Intel Xeon).", "a search for a fragment's poses with the learned potential PET-MAD (76 atoms): 367 s on 16 vCPUs (AMD EPYC).", "a search for a fragment's poses among spectators with the learned potential PET-MAD (142 atoms): 1,934 s on 16 vCPUs (Intel Xeon).", "r²SCAN+rVV10 single point on a slab in our DFT code, with a search for lower electronic states, 2 runs (138 to 142 atoms): 134 to 217 s each on 16 vCPUs (AMD EPYC).", "optB88-vdW single point on a slab in our DFT code, with a search for lower electronic states, 2 runs (138 to 142 atoms): 77 to 98 s each on 16 vCPUs (AMD EPYC).", "RPBE single point on a slab in our DFT code, with a search for lower electronic states, 2 runs (138 to 142 atoms): 46 to 62 s each on 16 vCPUs (AMD EPYC).", "rev-vdW-DF2 force constants of an adsorbate by finite differences in our DFT code (142 atoms): 481 s on 16 vCPUs (Intel Xeon)."]}